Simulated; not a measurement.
{"formula": "Na3Pa2TaN6", "space_group": "C2/m", "property": "electric field gradients and quadrupole couplings", "method": {"name": "r²SCAN", "program": "dft", "known_error": "In our tests on 74 crystals, 83 quadrupole couplings of various elements lay typically 10% from the measured ones, and within 25% four times in five, though small ones can be far off."}, "notes": ["The gradients are for atoms at rest. Vzz is the tensor's principal value of largest size. A coupling is the size of eQVzz/h, for the isotope's tabulated quadrupole moment Q (Stone, IAEA, INDC(NDS)-0833, 2021). A site's number counts its element's sites in the structure's order. The gradients are calculated with harder PAW data than usual, which can change the gradients at elements other than Pa by about a tenth.", "Spin–orbit coupling is left out, which can move the gradients at and beside Pa and Ta. In our tests it moved some heavy elements' by next to nothing, and Bi's in Bi₂Se₃ by over half.", "The remaining notes are on the crystal's structure and ground state.", "Few compounds of Pa have been made, so a missing competing phase is likelier than usual.", "The gap in r²SCAN is typically 20 to 30% too narrow, by our tests.", "With spin–orbit coupling a gap in r²SCAN is usually too narrow, so it needn't be nearer the real one than the gap without."], "caution": "Some of these results are doubtful; see the notes after them.", "values": {"sites": {"Na1": {"Vzz_1e21_V_per_m2": -0.88, "asymmetry": 0.43, "isotope": "23Na", "quadrupole_coupling_size_MHz": 2.21, "highest_NQR_line_MHz": 1.14}, "Na2": {"Vzz_1e21_V_per_m2": -0.86, "asymmetry": 0.24, "isotope": "23Na", "quadrupole_coupling_size_MHz": 2.17, "highest_NQR_line_MHz": 1.1}, "Pa": {"Vzz_1e21_V_per_m2": 68.0, "asymmetry": 0.02, "Vzz_axis": "at 62° to its shortest bond (to N)"}, "Ta": {"Vzz_1e21_V_per_m2": 14.2, "asymmetry": 0.01, "isotope": "181Ta", "quadrupole_coupling_size_MHz": 1087, "highest_NQR_line_MHz": 233}, "N1": {"Vzz_1e21_V_per_m2": 1.53, "asymmetry": 0.98, "isotope": "14N", "quadrupole_coupling_size_MHz": 0.758, "highest_NQR_line_MHz": 0.754}, "N2": {"Vzz_1e21_V_per_m2": 1.7, "asymmetry": 0.91, "isotope": "14N", "quadrupole_coupling_size_MHz": 0.84, "highest_NQR_line_MHz": 0.82}}}, "structure": {"cell": {"a": 5.909, "b": 10.252, "c": 5.976, "beta": 108.9}, "sites": [["Na", "2a", 0, 0, 0], ["Na", "4g", 0, 0.3435, 0], ["Pa", "4h", 0, 0.1669, 0.5], ["Ta", "2d", 0, 0.5, 0.5], ["N", "4i", 0.2461, 0, 0.6875], ["N", "8j", 0.2191, 0.3428, 0.6885]], "relaxed_in": "r²SCAN", "starting_structure": "a calculated one from the Alexandria database"}, "ground_state": {"method": "r²SCAN", "program": "dft", "energy_above_hull_meV_per_atom": 31, "magnetic_order": "none"}, "notes_on_the_results": {"notes": ["Where the asymmetry is near 1, Vzz's sign and axis say little."]}, "run_times": {"this_property": ["r²SCAN single point with electric field gradients (12 atoms, 240 k-points, 800 eV cutoff): 3.1 min on 4 vCPUs (Intel Xeon)."]}}